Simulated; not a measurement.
{"formula": "InRh3O6", "space_group": "Cmmm", "property": "electric field gradients and quadrupole couplings", "method": {"name": "r²SCAN", "program": "dft", "known_error": "In our tests on 74 crystals, none a known magnet or with a U, 83 quadrupole couplings lay typically 10% from the measured ones, but small ones can be far off, and in four salts with nearly degenerate d orbitals Fe's Mössbauer splittings were mostly 1.6 to 3 times too large."}, "notes": ["The gradients are for atoms at rest. Vzz is the tensor's principal value of largest size. A coupling is the size of eQVzz/h, for the isotope's tabulated quadrupole moment Q (Stone, IAEA, INDC(NDS)-0833, 2021). A site's number counts its element's sites in the structure's order.", "Spin–orbit coupling is left out, which can move the gradients at and beside In. In our tests it moved some heavy elements' by next to nothing, and Bi's in Bi₂Se₃ by over half.", "The remaining notes are on the crystal's structure and ground state.", "Without a U, r²SCAN can turn an insulating oxide or halide with moments into a metal.", "r²SCAN can give a metal moments that are too large, or that the real one lacks, and can choose the wrong order."], "caution": "The crystal's structure or ground state is in some doubt; see the notes after the results.", "values": {"sites": {"In": {"Vzz_1e21_V_per_m2": 17.0, "asymmetry": 0.24, "Vzz_axis": "along a", "isotope": "115In", "quadrupole_coupling_size_MHz": 317, "highest_NQR_line_MHz": 52.5}, "Rh1": {"Vzz_1e21_V_per_m2": -0.54, "asymmetry": 0.65}, "Rh2": {"Vzz_1e21_V_per_m2": -2.52, "asymmetry": 0.38}, "O1": {"Vzz_1e21_V_per_m2": -5.86, "asymmetry": 0.16, "isotope": "17O", "quadrupole_coupling_size_MHz": 3.63, "highest_NQR_line_MHz": 1.08}, "O2": {"Vzz_1e21_V_per_m2": -5.95, "asymmetry": 0.03, "isotope": "17O", "quadrupole_coupling_size_MHz": 3.68, "highest_NQR_line_MHz": 1.1}}}, "structure": {"cell": {"a": 7.108, "b": 10.045, "c": 3.16}, "sites": [["In", "2a", 0, 0, 0], ["Rh", "2b", 0.5, 0, 0], ["Rh", "4f", 0.25, 0.25, 0.5], ["O", "4j", 0, 0.1511, 0.5], ["O", "8p", 0.2019, 0.3697, 0]], "relaxed_in": "r²SCAN", "starting_structure": "a calculated one from the Alexandria database"}, "ground_state": {"method": "r²SCAN", "program": "dft", "energy_above_hull_meV_per_atom": 9, "magnetic_order": "antiferromagnetic"}, "notes_on_the_results": {"notes": ["By Löwdin's projections, In's p orbital along the axis of Vzz holds 0.36 electrons, and the two across it 0.40 each on average. These counts move charge from anions to cations, so they compare only between sites with like neighbours, and to about 0.03 electron. In our tests an imbalance of under 0.2 electron followed the gradient poorly.", "At Rh1, Rh2, O1 and O2, a coarser mesh of k-points may change the gradient by up to a quarter, or by 0.04 × 10²¹ V/m² where it is small.", "The gradients are those of the magnetic state, whose order, uneven filling of the orbitals or slight distortion can give a site a gradient or an asymmetry that the structure's symmetry forbids. Where it makes a site's atoms differ, the largest is given. Vzz runs from −2.52 to −2.20 at Rh2. An NQR line leaves out the hyperfine field of that order, which would split it.", "The remaining notes are on the crystal's structure and ground state.", "The ground state leaves out spin–orbit coupling, which is strong on Rh, and can change or remove the moments, and with them the order and any gap."]}, "run_times": {"this_property": ["r²SCAN single point with electric field gradients, 2 runs (40 atoms, spin-polarised): 2.1 min (120 k-points) and 3.4 min (245 k-points) on 16 vCPUs (AMD EPYC).", "r²SCAN single point (40 atoms, 256 k-points, spin-polarised): 4.3 min on 16 vCPUs (AMD EPYC).", "Together these used 2.6 vCPU-hours."]}}